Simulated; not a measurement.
{"formula": "Cd3Se2S", "space_group": "Cc", "property": "doping limits", "method": {"name": "r²SCAN+rVV10 supercells of the charged native defects, at one k-point, corrected for their size, and set against HSE06's band edges", "program": "VASP 6.6.1, with our DFT code for the band edges and the permittivity, and pydefect 0.10.1 for the correction", "known_error": "Where two crystals' limits differed by 0.75 eV or more, the one with the lower value had reached the higher measured carrier density in 26 of 26 p-type pairs, mostly against three oxides, and 36 of 47 n-type ones, and in wide gaps the limits can be too hopeful by 0.7 eV or more."}, "notes": ["The limits are from vacancies of Cd, Se and S; interstitial Cd, Se and S; the antisites S on Cd, Se on Cd, Cd on S and Cd on Se. Net charges are in brackets, with any spin. With its electrons paired, each is taken at its usual charges, or, if it has none, at growing charges of both signs, up to one that is too great for it, and beyond 4 only as far as its ions' full charges lead. Unpaired electrons are tried where one of those states has a level for them. A listed state needn't be the defect's stable one anywhere in the gap, and at a high charge may include carriers that the host traps beside it. The supercell has 48 atoms, and its images lie 11.2 Å apart. There, at one mean-value k-point, away from Γ, VASP relaxed 68 defect structures with PBEsol, and then, with r²SCAN+rVV10, each defect's best at each charge that it held. A relaxation stops, often at its first step in the second functional, once it is predicted to gain under 4 meV more in the first or 8 meV in the second, and that gain is counted. One that runs out of steps may have up to 50 meV left. The size correction (after Kumagai and Oba) uses a static permittivity of 9.6.", "A limit is the Fermi level at which the first of these native defects costs nothing, and says nothing of whether a dopant dissolves or is shallow.", "The remaining notes are on the crystal's structure and ground state.", "The gap in r²SCAN+rVV10 is typically 20 to 30% too narrow, by our tests."], "caution": "Some of these results are doubtful; see the notes after them.", "values": {"host_band_gap_eV": 1.69, "p_type_limit_above_valence_band_eV": -0.14, "n_type_limit_below_conduction_band_eV": -0.9, "growth_for_these_limits": "the best for each doping"}, "structure": {"cell": {"a": 7.366, "b": 12.766, "c": 7.362, "beta": 109.42}, "sites": [["Cd", "4a", 0, 0.0779, 0], ["Cd", "4a", 0.0025, 0.2439, 0.5121], ["Cd", "4a", 0.0154, 0.4163, 0.0131], ["Se", "4a", 0.3802, 0.084, 0.1332], ["Se", "4a", 0.3814, 0.2524, 0.6327], ["S", "4a", 0.3809, 0.4185, 0.1338]], "relaxed_in": "r²SCAN+rVV10", "starting_structure": "a calculated one from the Alexandria database"}, "ground_state": {"method": "r²SCAN+rVV10", "program": "our DFT code", "energy_above_hull_meV_per_atom": 3, "magnetic_order": "none"}, "notes_on_the_results": {"notes": ["Aligned by the mean electrostatic potential, HSE06's valence-band top lies 0.29 eV below r²SCAN+rVV10's, and its conduction-band bottom 0.25 eV above r²SCAN+rVV10's, whose gap is 1.14 eV with the supercell's settings. The chemical potentials are bounded by the crystal's competing phases, calculated in our DFT code with r²SCAN+rVV10 at 0 K. Any lower form of its own formula is ignored. These energies put the crystal 3 meV per atom above its competing phases of other formulas, which is within the functional's error, so it is taken as level with them, which narrows the chemical potentials' range or fixes them.", "p-type limit: −0.14 eV, counted from the valence-band top into the gap, and so inside the band. Only with the Fermi level there would interstitial Cd (2+) cost nothing. By HSE06's edges that is too near the edge to tell whether p-type doping is hindered. This is with chemical potentials, counted from the elements at 0 K, of −1.45 eV for Cd, 0.00 eV for Se and −0.12 eV for S, in equilibrium with elemental Se, solid CdS from the Materials Project and solid CdSe from the Materials Project.", "In that growth, with the Fermi level at the valence-band top, the formation energies, in the order in which the donors would pin it, are 0.29 eV for interstitial Cd (2+), 0.88 eV for Se on Cd (2+), 0.98 eV for the Se vacancy (2+), 0.98 eV for the S vacancy (2+), 2.67 eV for Cd on S (4+), 2.83 eV for Cd on Se (4+), 1.72 eV for S on Cd (2+), 2.63 eV for Cd on S (3+, spin 1/2), 2.73 eV for Cd on Se (3+, spin 1/2), 1.07 eV for Se on Cd (+, spin 1/2), 2.57 eV for Cd on S (2+), 2.61 eV for Cd on Se (2+), 1.78 eV for S on Cd (+, spin 1/2) and 3.92 eV for Cd on Se (+, spin 1/2). Where a defect costs more at a greater charge, by these energies it never takes that charge with the Fermi level in the gap. Interstitial Cd (2+) has 1 S at 2.58 Å and 3 Se at 2.65 Å.", "n-type limit: −0.90 eV, counted from the conduction-band bottom into the gap, and so inside the band. Only with the Fermi level there would the Cd vacancy (2−) cost nothing. This is with chemical potentials, counted from the elements at 0 K, of 0.00 eV for Cd, −1.45 eV for Se and −1.57 eV for S, in equilibrium with elemental Cd, solid CdS from the Materials Project and solid CdSe from the Materials Project.", "In that growth, with the Fermi level at the conduction-band bottom, the formation energies, in the order in which the acceptors would pin it, are 1.80 eV for the Cd vacancy (2−), 2.21 eV for the S vacancy (2−), 2.24 eV for the Se vacancy (2−), 3.42 eV for Cd on Se (2−), 1.72 eV for the S vacancy (−, spin 1/2), 3.44 eV for Cd on S (2−), 1.83 eV for the Se vacancy (−, spin 1/2), 7.38 eV for Cd on Se (4−), 4.14 eV for interstitial S (2−), 4.75 eV for interstitial Se (2−), 2.76 eV for Cd on Se (−, spin 1/2), 2.80 eV for Cd on S (−, spin 1/2), 2.93 eV for the Cd vacancy (−, spin 1/2), 4.05 eV for interstitial S (−, spin 1/2) and 4.45 eV for interstitial Se (−, spin 1/2). Where a defect costs more at a greater charge, by these energies it never takes that charge with the Fermi level in the gap. For a lower form of interstitial Se (2−) there is only a rough estimate from PBEsol, by which it would pin the Fermi level later. Around the Cd vacancy (2−), its nearest S (at first 2.54 Å away) moves about 0.1 Å inwards, and its 3 nearest Se (at first 2.64 Å away) move about 0.3 Å inwards.", "S on Cd (4+), S on Cd (3+), Se on Cd (4+) and Se on Cd (3+) are left out, since each doesn't hold that charge here, and takes electrons from the valence band or from distant atoms. Cd on S (4−), Cd on S (3−) and Cd on Se (3−) are left out, since each doesn't hold that charge here, and gives electrons to the conduction band or to distant atoms. Whether a defect holds a charge was tested only in PBEsol or r²SCAN, so a state that is left out might be held with the Fermi level between r²SCAN's band edge and HSE06's. Both limits lie beyond r²SCAN's own band edges, so such a state could pin the Fermi level sooner. A hole or an electron in a wide orbital that is made of a band's own states is taken to move with that band's edge from r²SCAN to HSE06. The formation energies above include that change, which is 0.29 eV for the Cd vacancy (−, spin 1/2) and 0.50 eV for Cd on Se (4−). Far inside a band, a charge state that wasn't calculated can form first. So may one that the defect doesn't hold at the band's edge. Such a limit can therefore be too hopeful, by up to about 1 eV."]}, "run_times": {"this_property": ["Our DFT code, r²SCAN single point, 2 runs (12 atoms): 14 s (3×3×3 k-mesh) and 37 s (5×5×5 k-mesh) on 4 vCPUs (AMD EPYC).", "Our DFT code, r²SCAN single point with band energies (12 atoms, 3×3×3 k-mesh, bands at 78 k-points): 16 s on 16 vCPUs (AMD EPYC).", "Our DFT code, r²SCAN single point with band energies, 2 runs (12 atoms): 17 s (4×4×4 k-mesh, bands at 4 k-points) and 18 s (3×3×3 k-mesh, bands at 11 k-points) on 4 vCPUs (AMD EPYC).", "Our DFT code, HSE06 single point with band energies (12 atoms, 60 k-points, bands at 1 k-point): 3.4 min on 16 vCPUs (AMD EPYC).", "Our DFT code, r²SCAN DFPT Γ-point phonons, permittivity and Born charges with their ground state (12 atoms, 80 k-points, 6×6×6 k-mesh for the density and further k-points of its own for the field's response): 5.8 min on 16 vCPUs (AMD EPYC).", "pydefect, finite-size charge corrections, 97 runs: 2 to 3 s each on 4 vCPUs, summing to 3.8 min.", "Its runs, timed or not, include those on the perfect crystal, and any on an element, but not those behind its hull of competing phases."]}}